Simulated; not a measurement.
{"formula": "Sr3Ga2Ge3", "space_group": "Cmcm", "property": "plasma frequency and Fermi velocity", "method": {"name": "r²SCAN", "program": "The DFT code and BoltzTraP2 26.3.1", "known_error": "In our tests on 28 metals, its plasma frequencies missed the measured ones by 13% in the median and were mostly too high, most of all in the magnets Fe and FeSn, at 1.7 and 2.6 times the measured."}, "notes": ["BoltzTraP2 interpolated the bands from 1605 irreducible k-points. The sums over the Fermi surface are at 300 K, without spin–orbit coupling. The plasma frequency is Drude's, unscreened. All electrons are taken to have one mean free path λ, which isn't calculated. Correlations that make electrons heavier are left out."], "structure": {"cell": {"a": 4.492, "b": 12.024, "c": 15.053}, "sites": [["Sr", "4c", 0, 0.1573, 0.25], ["Sr", "8f", 0, 0.4314, 0.107], ["Ga", "8f", 0, 0.2619, 0.5977], ["Ge", "4c", 0, 0.8559, 0.25], ["Ge", "8f", 0, 0.1428, 0.0471]], "relaxed_in": "r²SCAN", "starting_structure": "a calculated one from the Alexandria database"}, "values": {"plasma_frequency_eV": 1.79, "rms_fermi_velocity_1e5_m_per_s": 3.95, "resistivity_times_mean_free_path_1e-16_ohm_m2": 64.2, "lowest_plasma_frequency_eV": 1.29, "highest_plasma_frequency_eV": 2.11, "resistivity_times_mean_free_path_along_best_axis_1e-16_ohm_m2": 45.9, "resistivity_times_mean_free_path_along_worst_axis_1e-16_ohm_m2": 113}, "ground_state": {"method": "r²SCAN", "program": "dft", "energy_above_hull_meV_per_atom": 84, "magnetic_order": "none"}, "notes_on_the_results": {"notes": ["The plasma frequency is 2.11 eV along a, 1.87 along c and 1.29 along b, with a root mean square of 1.79. On their own k-mesh, these sums have 0.20 states per eV and atom at the Fermi level.", "The resistivity times λ is 45.9 × 10⁻¹⁶ Ω m² along a, 62.2 along c and 113 along b, with a harmonic mean of 64.2."]}, "run_times": {"this_property": ["r²SCAN single point with band energies, 9 runs (16 atoms, 180 k-points): from 19 s (bands at 48 k-points) to 1.8 min (bands at 1,605 k-points) on 16 vCPUs (AMD EPYC), summing to 7.5 min.", "BoltzTraP2, band interpolation and Boltzmann transport, 5 runs (16 atoms, 8 bands): from 2 s (114 irreducible k-points) to 14 s (1,605 irreducible k-points) on 4 vCPUs (AMD EPYC), summing to 26 s.", "Together these used 2.0 vCPU-hours."]}}